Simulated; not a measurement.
{"formula": "NbFeRuGa", "space_group": "F-43m", "property": "band gap and magnetic moments under pressure", "method": {"name": "r²SCAN, from cells of slightly less and more volume with the shape and atoms relaxed, at 0 K", "program": "dft", "known_error": "In our tests of r²SCAN on nine mostly stiff crystals without moments, the gap's dE/d ln V was on average 1.0 eV from the measured one and its dE/dP 7 meV per GPa, though a soft crystal's error per GPa can be many times that, and those tests say nothing of a magnet's slopes."}, "notes": ["The remaining notes are on the crystal's structure and ground state.", "r²SCAN puts the magnetic metals Cr, Fe and Co too low in energy beside many of their compounds, so one that has been made can seem unstable, most of all where that element is among its competing phases.", "r²SCAN can choose the wrong magnetic order, or give one to a crystal that really has none."], "caution": "Some of these results are doubtful; see the notes after them.", "values": {"gap_slope_with_pressure_meV_per_GPa": -3.9, "gap_slope_with_log_volume_eV": 0.8, "least_direct_gap_slope_with_log_volume_eV": -3.79, "log_moment_slope_with_log_volume": 15.1, "hydrostatic_bulk_modulus_GPa": 202}, "structure": {"cell": {"a": 6.042}, "sites": [["Nb", "4a", 0, 0, 0], ["Fe", "4c", 0.25, 0.25, 0.25], ["Ru", "4d", 0.75, 0.75, 0.75], ["Ga", "4b", 0.5, 0.5, 0.5]], "relaxed_in": "r²SCAN", "starting_structure": "a calculated one from the Open Quantum Materials Database"}, "ground_state": {"method": "r²SCAN", "program": "dft", "energy_above_hull_meV_per_atom": 98, "band_gap_eV": 0.13, "magnetic_order": "antiferromagnetic"}, "notes_on_the_results": {"notes": ["With 1% less and more volume (steps of 0.01 in ln V), and the shape and atoms relaxed, in the same magnetic order, the pressure changes by +2.08 and −1.97 GPa, which is a bulk modulus of 202 GPa.", "The r²SCAN gap changes by −8 meV when squeezed and by +8 meV when stretched, so dE/d ln V is 0.80 eV and dE/dP is −3.9 meV per GPa.", "The least direct gap changes by +39 meV when squeezed and by −37 meV when stretched, so its dE/d ln V is −3.79 eV and its dE/dP is 18.8 meV per GPa.", "The integral of the spin density's size, which is 0.27 μB per atom, changes by −15.71% when squeezed and by +14.43% when stretched, so d ln m/d ln V is 15.07.", "A slope of under 1 eV in the volume is within the method's error, so even its sign is unsure.", "The remaining notes are on the crystal's structure and ground state.", "Calculated moments can open a gap as narrow as this crystal's in one that is really a metal, as r²SCAN's do in TaSe₂, though a real gap may also be wider."]}, "run_times": {"this_property": ["r²SCAN relaxation in a fixed cell, 5 runs (8 atoms, 392 k-points, spin-polarised): from 11 s (1 step) to 17 s (3 steps) on 16 vCPUs (AMD EPYC), summing to 65 s.", "r²SCAN single point with band energies, 3 runs (8 atoms, 392 k-points, bands at 150 k-points, spin-polarised): 16 to 18 s each on 16 vCPUs (AMD EPYC), summing to 51 s.", "Together these used 31 vCPU-minutes."]}}